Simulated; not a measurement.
{"formula": "VMnNi4", "space_group": "C2/m", "property": "Bader charges", "method": {"name": "r²SCAN, with Bader's analysis of the density", "program": "our DFT code", "known_error": "In our tests on over 100 crystals, our DFT code's and VASP's mean charges of an element differed by 0.01 e in the median, and by about 0.3 e at most, in perchlorates, where our DFT code's match a calculation with all the electrons."}, "notes": ["Sites are numbered by element in the order of the structure's list, and are given only where an element's atoms differ by 0.05 e or more.", "A Bader charge is not an oxidation state: in a salt it's usually smaller, and in an alloy it also counts how the atoms share the space.", "Our own script averages the atoms' charges, and gives any maximum of the density on a bond between two like atoms of a non-metal or metalloid to those atoms.", "Electrons between the atoms, as in an electride, count as an atom's unless the density has a maximum there.", "The remaining notes are on the crystal's structure and ground state.", "r²SCAN can give a metal moments that are too large, or that the real one lacks, and can choose the wrong order."], "values": {"mean_charges_e": {"V": 1.04, "Mn": 0.5, "Ni": -0.38}, "charges_of_unlike_sites_e": {"Ni1": -0.41, "Ni2": -0.36}, "mean_basin_volumes_Å3": {"V": 9.6, "Mn": 10.5, "Ni": 11.8}}, "structure": {"cell": {"a": 4.353, "b": 7.582, "c": 4.343, "beta": 109.74}, "sites": [["V", "2a", 0, 0, 0], ["Mn", "2d", 0, 0.5, 0.5], ["Ni", "4g", 0, 0.3304, 0], ["Ni", "4h", 0, 0.1689, 0.5]], "relaxed_in": "r²SCAN", "starting_structure": "a calculated one from the Alexandria database"}, "ground_state": {"method": "r²SCAN", "program": "our DFT code", "energy_above_hull_meV_per_atom": 88, "magnetic_order": "ferrimagnetic"}, "run_times": {"this_property": ["Our DFT code, r²SCAN single point with Bader charges (6 atoms, 1,440 k-points, spin-polarised): 62 s on 16 vCPUs (AMD EPYC)."]}}